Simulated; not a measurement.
{"formula": "MgHf", "space_group": "Pmmn", "property": "relaxed structure and formation energy", "method": {"name": "r²SCAN", "program": "dft", "known_error": "On alloys and other crystals with few anions or none in our tests, it missed measured formation enthalpies by 0.05 eV per atom and volumes by 1.5% on average. Its competing phases and elements may have used any of our builds. Put on one zero, their energies agreed within 0.13 meV per atom in nine of ten, but about one magnetic run in fifty ended in another state."}, "notes": ["A learned potential took the relaxation's first steps, and DFT finished it. No distortion of lower symmetry was looked for, except any that an order of spins or orbitals brings, so the crystal may be unstable against one.", "The values with spin–orbit coupling rest on a further run, with no atom moved. All the others leave it out.", "The hull is built from a list of measured and predicted phases of these elements, in the same method. Most of those were relaxed by a learned potential and then loosely by DFT, which in a few left the potential's cell as it was.", "In our tests the cohesive energies of 22 transition metals missed by 0.4 eV per atom on average, and a compound carries its elements' errors in proportion.", "The states at the Fermi level are averaged over about 0.1 eV.", "A label such as Mg1 counts that element's sites, in the structure's order.", "The formation energy is relative to hcp Mg and hcp Hf."], "structure": {"origin_choice": 2, "cell": {"a": 3.114, "b": 5.139, "c": 11.165}, "sites": [["Mg", "2a", 0.25, 0.25, 0.0508], ["Mg", "2b", 0.25, 0.75, 0.2035], ["Hf", "2a", 0.25, 0.25, 0.5406], ["Hf", "2b", 0.25, 0.75, 0.6948]], "relaxed_in": "r²SCAN", "before_relaxation": {"source": "a calculated one from the Open Quantum Materials Database", "space_group": "Pmmn", "origin_choice": 2, "cell": {"a": 3.12, "b": 5.137, "c": 11.16}, "sites": [["Mg", "2a", 0.25, 0.25, 0.051], ["Mg", "2b", 0.25, 0.75, 0.2048], ["Hf", "2a", 0.25, 0.25, 0.5406], ["Hf", "2b", 0.25, 0.75, 0.6948]]}}, "values": {"formation_energy_eV_per_atom": 0.034, "energy_above_hull_meV_per_atom": 42, "cohesive_energy_eV_per_atom": 4.0, "band_gap_eV": 0.0, "states_at_fermi_level_per_eV_per_atom": 0.5, "unenhanced_sommerfeld_coefficient_mJ_per_K2_per_mol_of_atoms": 1.18, "density_g_per_cm3": 7.54, "volume_Å3_per_atom": 22.33, "magnetic_order": "none", "formation_energy_with_spin_orbit_eV_per_atom": 0.035, "band_gap_with_spin_orbit_eV": 0.0, "states_at_fermi_level_with_spin_orbit_per_eV_per_atom": 0.5, "dimensions_of_bonding": 3, "is_polar": false, "nearest_neighbours_Å": {"Hf–Hf": 3.05, "Mg–Mg": 3.08}, "neighbours": {"Mg1": "10 Mg at 3.08 to 3.24 Å and 2 Hf at 3.24 Å [anticuboctahedron]", "Mg2": "6 Mg (2 at 3.08, 2 at 3.11 and 2 at 3.24 Å) and 6 Hf (4 at 3.21 and 2 at 3.25 Å) [anticuboctahedron]", "Hf1": "10 Hf at 3.05 to 3.14 Å and 2 Mg at 3.25 Å [anticuboctahedron]", "Hf2": "6 Hf (2 at 3.05, 2 at 3.09 and 2 at 3.11 Å) and 6 Mg (4 at 3.21 and 2 at 3.24 Å) [anticuboctahedron]"}, "lowest_mixture_of_other_formulas": [{"formula": "Hf", "share_of_atoms": 0.5}, {"formula": "Mg", "share_of_atoms": 0.5}], "energy_above_that_mixture_meV_per_atom": 34}, "notes_on_the_results": {"notes": ["The crystal lies 42 meV per atom above another structure of this formula, one from Alexandria in space group P4/nmm. That structure has a formation energy of −0.007 eV per atom and 22.5 Å³ per atom, and is listed with 4 atoms in its primitive cell. On its own mesh of k-points, that structure's gap is zero in r²SCAN.", "No lower state came from starting with parallel or opposed spins."]}, "run_times": {"relaxation_and_ground_state": ["The learned potential PET-MAD, first guess at the structure, which DFT may not use (8 atoms): 17 s on 4 vCPUs (Intel Xeon).", "r²SCAN single point, 9 runs (8 atoms): from 11 s (180 k-points, light settings) to 41 s (180 k-points, spin-polarised, light settings) on 4 vCPUs, summing to 3.1 min.", "r²SCAN single point, 4 runs (16 atoms, spin-polarised, light settings): from 9 s to 26 s (both of those: 108 k-points) on 16 vCPUs, summing to 58 s.", "r²SCAN relaxation, 2 runs (8 atoms): 9 s (504 k-points, 4 steps) and 16 s (240 k-points, 5 steps) on 16 vCPUs.", "r²SCAN single point with band energies (8 atoms, 264 k-points, bands at 227 k-points): 14 s on 16 vCPUs (Intel Xeon).", "r²SCAN single point with density of states (8 atoms, 120 k-points, 960-point k-mesh for the density of states): 12 s on 16 vCPUs (Intel Xeon).", "r²SCAN+SOC single point with density of states (8 atoms, 120 k-points, 960-point k-mesh for the density of states): 41 s on 16 vCPUs (Intel Xeon).", "Together these used 54 vCPU-minutes."]}}